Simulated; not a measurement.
{"formula": "C19H16N2O2", "space_group": "P-1", "property": "spin–orbit splittings at the band edges", "method": {"name": "r²SCAN with spin–orbit coupling", "program": "dft", "known_error": "In our tests on 11 semiconductors with no atom heavier than tellurium, r²SCAN's split-off energies were typically 5% under the measured ones (in Carrier and Wei, arXiv:cond-mat/0403409), while its gaps are usually too narrow, and its spin splittings have had only one test against measurement (Sakano et al., arXiv:1205.3005)."}, "notes": ["The bands, and so the gap, were made self-consistent with spin–orbit coupling, with no atom moved.", "The crystal has an inversion, which with time reversal keeps every level twofold, so no band's spins are split.", "Coordinates of k are in the reciprocal axes of the conventional cell.", "The remaining notes are on the crystal's structure and ground state.", "In a crystal of molecules, the gap in r²SCAN+rVV10 was typically 35 to 45% narrower than by G₀W₀ in our tests."], "values": {"r²SCAN_gap_without_the_coupling_eV": 2.7, "r²SCAN_gap_with_the_coupling_eV": 2.7, "valence_top_at": "near k = (−0.54, 0.25, 0.14)", "conduction_bottom_at": "near k = (0.04, 0.21, 0.42)", "valence_spin_splitting_meV": 0, "valence_spin_splitting_coefficient_α_eV_Å": 0, "conduction_spin_splitting_meV": 0, "conduction_spin_splitting_coefficient_α_eV_Å": 0}, "structure": {"cell": {"a": 8.942, "b": 9.428, "c": 9.214, "alpha": 91.77, "beta": 102.8, "gamma": 105.87}, "sites": [["C", "2i", 0.0302, 0.0023, 0.2121], ["C", "2i", 0.0629, 0.8805, 0.153], ["C", "2i", 0.1201, 0.6845, 0.4734], ["C", "2i", 0.1442, 0.5859, 0.2433], ["C", "2i", 0.1468, 0.1389, 0.2432], ["C", "2i", 0.1944, 0.8266, 0.5735], ["C", "2i", 0.2106, 0.6225, 0.1092], ["C", "2i", 0.2114, 0.8933, 0.1213], ["C", "2i", 0.2376, 0.5097, 0.0297], ["C", "2i", 0.2459, 0.7642, 0.0572], ["C", "2i", 0.2949, 0.1525, 0.2118], ["C", "2i", 0.3048, 0.5425, 0.9071], ["C", "2i", 0.3268, 0.0312, 0.149], ["C", "2i", 0.3377, 0.4301, 0.8141], ["C", "2i", 0.3404, 0.2917, 0.8629], ["C", "2i", 0.3661, 0.4599, 0.673], ["C", "2i", 0.3704, 0.186, 0.7739], ["C", "2i", 0.3943, 0.3536, 0.5838], ["C", "2i", 0.397, 0.2163, 0.6336], ["H", "2i", 0.0285, 0.2257, 0.87], ["H", "2i", -0.0074, 0.6673, 0.4239], ["H", "2i", 0.0865, 1.0096, 0.7662], ["H", "2i", 0.1215, 0.2343, 0.2901], ["H", "2i", 0.1331, 0.5878, 0.531], ["H", "2i", 0.1439, 0.8187, 0.6712], ["H", "2i", 0.1721, 0.9203, 0.5148], ["H", "2i", 0.2077, 0.3989, 0.065], ["H", "2i", 0.3234, 0.8454, 0.6141], ["H", "2i", 0.322, 0.2655, 0.9723], ["H", "2i", 0.3641, 0.5668, 0.6344], ["H", "2i", 0.3725, 0.0798, 0.8153], ["H", "2i", 0.3879, 0.2578, 0.2348], ["H", "2i", 0.4129, 0.3775, 0.4739], ["H", "2i", 0.4418, 0.0437, 0.1227], ["H", "2i", 0.4199, 0.1342, 0.5634], ["O", "2i", 0.049, 0.4679, 0.2497], ["O", "2i", 0.2013, 0.6959, 0.3519], ["N", "2i", 0.3127, 0.7887, 0.9402], ["N", "2i", 0.3442, 0.6815, 0.8687]], "relaxed_in": "r²SCAN+rVV10", "starting_structure": "a measured one from the Crystallography Open Database"}, "ground_state": {"method": "r²SCAN+rVV10", "program": "dft", "energy_above_hull_meV_per_atom": 222, "magnetic_order": "none"}, "notes_on_the_results": {"notes": ["Without the coupling, neither edge is a threefold level that lies clear of the other bands, so no split-off energy is given.", "The remaining notes are on the crystal's structure and ground state.", "Its volume ends 9% smaller than in the measured structure from which it began. The calculation leaves out thermal and zero-point expansion."]}, "run_times": {"this_property": ["r²SCAN single point, 2 runs (78 atoms): 19 s (60 k-points) and 20 s (18 k-points) on 16 vCPUs.", "r²SCAN single point with band energies, 3 runs (78 atoms, 18 k-points): from 12 s (bands at 30 k-points) to 36 s (bands at 78 k-points) on 16 vCPUs, summing to 83 s.", "r²SCAN+SOC single point with band energies (78 atoms, 18 k-points, with a search for the band edges over many further k-points): 28 s on 16 vCPUs (AMD EPYC).", "Together these used 40 vCPU-minutes."]}}